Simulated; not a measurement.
{"what": "Modifying a surface, as before an etch: added H, on a monolayer of WS₂", "coverage": "8 H atoms in the cell, which is 5.7 per nm², or 1/2 for each (1×1) cell of the unreconstructed face", "series": "The coverage changes, through 2, 4, 8, 12 and 16 in the cell.", "method": "Plane-wave PAW DFT in our DFT code, with a smooth cutoff centred on 570 eV, a Γ-centred 3×3 mesh, a dipole correction, and Gaussian smearing of 0.02 eV, extrapolated to zero. Slabs and gases were relaxed in r²SCAN+rVV10. RPBE, rev-vdW-DF2 and HSE06 are single points on the r²SCAN+rVV10 structures and lattice, and of those only rev-vdW-DF2 has dispersion. The cell keeps the untreated lattice, so a modified layer can be strained. Energies have no zero-point, thermal or spin–orbit terms, and none is a barrier. Each slab's energy had a search for lower electronic states, spin-polarised ones included (a lighter one in HSE06). Each gas is the lowest of a few shapes, in each functional's own lowest spin, which needn't be the measured ground state.", "starting_surface": "W₁₆S₃₂, over 139.3 Å². The sheet has the bulk crystal's lattice, and its lowest plane of atoms is held.", "search": "Basin hopping with short anneals, on the learned potential PET-MAD-S (1.6), which has no spin, tried 9,636 structures, with the added atoms on the surface, in its bonds and beneath it. The lowest structures on like materials were also tried here, first on a learned potential. The structure shown was missed by this coverage's own search, and made from the lowest on a material with other elements of the same groups. The surface's own atoms could move, but none was added or lost. A structure didn't count if a molecule had come off (but for a hydride that hydrogen bonds hold), if two like added atoms had bonded, if one lay among the held atoms, or if it stood over 6 Å above the starting top. DFT calculated 17 of them and relaxed 5, with PET-MAD-S choosing the optimiser's steps. The lowest in this cell needn't be the real surface's form, nor one that it can reach.", "known_errors": "This surface's values haven't been checked against measurements. On elemental metals, r²SCAN+rVV10 overbound 14 measured adatoms by a mean 12% of their bonds (0.41 eV), and RPBE erred by 5%. Against nine measured enthalpies of reactions among main-group gases, the bare electronic energies were off by a mean 2% (0.16 eV) in r²SCAN+rVV10, 8% in RPBE, 5% in rev-vdW-DF2 and 2% in HSE06. Against four of tungsten's fluorides, which also lack spin–orbit coupling, r²SCAN+rVV10 overbound by a mean 7% (0.9 eV). Removal energies haven't been checked against measurements, and aren't etch rates. They can jump by several eV between coverages, with how well the hole heals. Of about 1,600 whose remaining atoms another calculation also reached, a fifth were over 10% lower with the rest in its lowest known form. RPBE's removal energies can be far below the others'. In one test each on Si, TiN and HfO₂, relaxing the slabs in RPBE at its own volume raised them by 1, 5 and 19% (up to 0.65 eV), which closed under a fifth of that difference. A second search, twice as hard and from another seed, ended over 0.05 eV a cell above or below the first in 3 of 78 plain overlayers, and in 33 of 76 rebuilt layers. Those 33 differed by a median 3% of the mean reaction energy (0.04 eV), and four by over 10%. On the same structures and one k-point, VASP differed from our DFT code by a mean 0.7% in both 173 reaction energies (0.01 eV) and 100 removal energies (0.03 eV). Lower structures can still have been missed. A rebuilt layer's shift of levels depends on the structure that its search ended in, which all the methods share. In 76 such layers a second search moved it by a mean 22% (0.24 eV) in r²SCAN+rVV10, and by up to 2 eV, with a change of sign. It moved 78 plain overlayers' shifts by a mean 4%, and seven of those by 0.05 to 0.5 eV.", "lowest_structure_in_r²SCAN+rVV10": "Back bonds broken in the cell: 7. Added atoms that lie beneath a neighbour: 0. New bonds among the surface's own atoms: 1 S–S.", "reaction_energies_eV (negative is downhill)": [{"reaction": "1/2 H₂(g) → H(surface)", "mean_from_the_starting_surface": {"r²SCAN+rVV10": 1.16, "RPBE": 1.18, "rev-vdW-DF2": 1.13, "HSE06": 1.2}, "methods_on_its_sign": "they agree", "mean_from_4_to_8_in_the_cell": {"r²SCAN+rVV10": 1.12, "RPBE": 1.11, "rev-vdW-DF2": 1.08, "HSE06": 1.18}}, {"reaction": "H(g) → H(surface)", "mean_from_the_starting_surface": {"r²SCAN+rVV10": -1.18, "RPBE": -1.1, "rev-vdW-DF2": -1.3, "HSE06": -1.07}, "methods_on_its_sign": "they agree"}], "taking_off_an_atom": {"about": "The energy to take one atom of the surface into the gas, alone or with ligands from within 5 Å. PET-MAD-S ranked up to 12 unlike atoms that have enough within that reach, mostly with only their own and the nearest others, and DFT relaxed what the easiest of those left behind. That had no further search, so each value is an upper bound on its reaction's energy in this cell. A lone atom was taken from a modified site. Bonds and moves are net changes, since a like atom can drop into the hole. Only these products were tried.", "from_this_surface": [{"leaves_as": "H₂S(g)", "its_unpaired_electrons_in_r²SCAN+rVV10": 0, "energy_eV": {"r²SCAN+rVV10": -1.42, "RPBE": -2.02, "rev-vdW-DF2": -1.38, "HSE06": -1.73}, "methods_on_the_sign": "they agree", "bonds_cut": {"S–S": 1, "W–H": 2}, "net_bonds_gained_by_the_rest": {"W–H": 1}, "its_ligands": "It had 1 of its 2 ligands, and took 1 from other atoms.", "atoms_tried": 11, "largest_move_of_the_rest_Å": 0.83}], "from_the_starting_surface": [{"leaves_as": "S(g)", "its_unpaired_electrons_in_r²SCAN+rVV10": 2, "energy_eV": {"r²SCAN+rVV10": 6.28, "RPBE": 5.3, "rev-vdW-DF2": 6.19, "HSE06": 6.06}, "methods_on_the_sign": "they agree", "bonds_cut": {"W–S": 3}, "atoms_tried": 1, "largest_move_of_the_rest_Å": 0.06}]}, "the_modified_layer": {"about": "All in r²SCAN+rVV10, as means over each group. For the surface's own atoms, two numbers are the values before and after the modification. Bonds are judged by distance. A back bond joins two of the starting surface's atoms, other than H and terminal groups, and counts as broken once it's 25% longer or another atom has gone into it. ICOHP (more negative for a stronger covalent bond, and not a bond energy) and the bond order ICOBI come from our DFT code's own, still provisional projection, and compare only between bonds of the same elements. Bader's charges are left out where their basins are in doubt. Löwdin's depend on the projection, and show only trends.", "added_atoms": [{"atoms": "4 H, bonded to 1 S", "height_over_those_Å": 0.14, "Bader_charge_e": 0.05, "Löwdin_charge_e": 0.14, "H–S": {"length_Å": 1.37, "range_Å": [1.35, 1.42], "ICOHP_eV": -6.84, "ICOBI": 0.86}}, {"atoms": "2 H, bonded to 2 W", "height_over_those_Å": 0.97, "Bader_charge_e": -0.36, "Löwdin_charge_e": -0.13, "H–W": {"length_Å": 1.862, "range_Å": [1.77, 2.01], "ICOHP_eV": -2.36, "ICOBI": 0.34}}, {"atoms": "1 H, bonded to 3 W", "height_over_those_Å": 0.82, "Bader_charge_e": -0.39, "Löwdin_charge_e": -0.14, "H–W": {"length_Å": 1.974, "range_Å": [1.89, 2.07], "ICOHP_eV": -1.79, "ICOBI": 0.26}}, {"atoms": "1 H, bonded to 1 W", "height_over_those_Å": 1.29, "Bader_charge_e": -0.28, "Löwdin_charge_e": -0.12, "H–W": {"length_Å": 1.694, "ICOHP_eV": -3.75, "ICOBI": 0.62}}], "lowest_and_highest_added_atom_over_the_starting_top_Å": [-0.69, 1.99], "mean_distance_to_the_nearest_like_added_atom_Å": {"H": 2.15}, "the_surface's_atoms": [{"atoms": "1 S, bonded to 1 H of the added atoms", "rise_Å": 1.22, "Bader_charge_e": [-0.73, -0.34], "change_of_Löwdin_charge_e": -0.13, "back_bonds_an_atom": {"before": 3.0, "kept": 1.0, "broken": 2.0}, "kept_back_bonds": {"to": "W", "length_Å": [2.406, 2.67], "ICOHP_eV": [-3.75, -2.28], "ICOBI": [0.654, 0.544]}}, {"atoms": "1 lifted S, bonded to 1 H of the added atoms", "rise_Å": 2.09, "Bader_charge_e": [-0.73, 0.0], "change_of_Löwdin_charge_e": 0.07, "back_bonds_an_atom": {"before": 3.0, "kept": 0.0, "broken": 3.0, "new": {"S": 1.0}}}, {"atoms": "1 S, bonded to 2 H of the added atoms", "rise_Å": 1.15, "Bader_charge_e": [-0.73, -0.14], "change_of_Löwdin_charge_e": 0.13, "back_bonds_an_atom": {"before": 3.0, "kept": 1.0, "broken": 2.0}, "kept_back_bonds": {"to": "W", "length_Å": [2.406, 2.69], "ICOHP_eV": [-3.75, -2.15], "ICOBI": [0.654, 0.447]}}, {"atoms": "6 W, bonded to 1 H of the added atoms", "rise_Å": -0.01, "Bader_charge_e": [1.46, 1.36], "change_of_Löwdin_charge_e": -0.05, "back_bonds_an_atom": {"before": 6.0, "kept": 5.0, "broken": 1.0}, "kept_back_bonds": {"to": "S", "length_Å": [2.407, 2.412], "ICOHP_eV": [-3.75, -3.71], "ICOBI": [0.654, 0.642]}}, {"atoms": "1 W, bonded to 2 H of the added atoms", "rise_Å": 0.14, "Bader_charge_e": [1.46, 1.43], "change_of_Löwdin_charge_e": 0.09, "back_bonds_an_atom": {"before": 6.0, "kept": 5.0, "broken": 1.0}, "kept_back_bonds": {"to": "S", "length_Å": [2.406, 2.523], "ICOHP_eV": [-3.75, -3.11], "ICOBI": [0.654, 0.622]}}], "broken_back_bonds_in_the_cell": 7}, "levels_eV": {"about": "The edges are the highest filled and lowest empty levels on the mesh, from the vacuum over the top face.", "edges": {"r²SCAN+rVV10": {"before": {"whole_slab": [-5.95, -3.98]}, "after": {"whole_slab": [-4.98, -4.43]}}, "HSE06": {"before": {"whole_slab": [-6.12, -3.79]}, "after": {"whole_slab": [-5.09, -4.21]}}}, "rise_of_the_vacuum_level_over_the_held_atoms'_potential": {"r²SCAN+rVV10": -0.3, "RPBE": -0.24, "rev-vdW-DF2": -0.28, "HSE06": -0.33}}, "other_structures": {"others_that_r²SCAN+rVV10_relaxed_to_within_0.01_to_0.2_eV_a_cell": 0, "some_with_other_sites_or_bonds (which needn't be the next lowest)": [{"r²SCAN+rVV10_energy_above_this_one_eV_a_cell": 2.87, "added_atoms": "4 H bonded to 1 S; 4 H bonded to 3 W. Broken bonds of the surface's own: 0."}, {"r²SCAN+rVV10_energy_above_this_one_eV_a_cell": 5.22, "added_atoms": "8 H bonded to 3 W. Broken bonds of the surface's own: 0."}]}, "structure": {"about": "Relaxed in r²SCAN+rVV10, in Cartesian Å, and without its 0 deepest atoms.", "cell": [[12.682, 0.0, 0.0], [-6.341, 10.983, 0.0], [0.0, 0.0, 23.0]], "added": ["H 7.34 4.88 7.12", "H -2.47 9.34 6.56", "H -4.68 8.38 6.52", "H 3.25 0.27 6.51", "H 8.03 5.63 4.87", "H 7.78 7.27 4.58", "H 4.88 1.35 4.51", "H -3.29 9.33 4.45"], "others": ["S 6.52 3.81 7.23", "S -3.57 7.63 6.35", "S -1.91 10.61 6.29", "S 9.54 3.65 5.15", "S 1.61 6.39 5.14", "S 11.10 0.92 5.14", "S 0.02 3.65 5.13", "S 6.36 9.17 5.13", "S 3.17 9.15 5.13", "S 1.61 0.87 5.13", "S 7.89 0.91 5.12", "S 4.83 6.43 5.11", "S 3.19 3.58 5.11", "S 6.34 3.65 5.09", "S 0.03 9.10 5.09", "S -1.54 6.37 5.07", "W -3.28 7.40 3.71", "W -1.68 10.12 3.65", "W 7.95 4.53 3.58", "W 9.51 1.83 3.57", "W 3.18 7.32 3.57", "W 1.59 4.57 3.57", "W 0.00 1.83 3.57", "W 4.76 10.08 3.57", "W 4.78 4.57 3.57", "W -1.58 4.55 3.56", "W 1.59 10.07 3.56", "W 6.33 1.87 3.55", "W 0.02 7.30 3.55", "W 3.17 1.75 3.53", "W -4.76 10.07 3.52", "W 6.36 7.40 3.52", "S 7.93 0.92 2.01", "S 7.93 6.41 2.01", "S 9.51 3.66 2.01", "S 6.34 3.66 2.01", "S 4.76 6.41 2.01", "S -1.58 6.41 2.01", "S 3.17 9.15 2.01", "S 0.00 9.15 2.01", "S 1.59 6.41 2.01", "S -3.17 9.15 2.01", "S 11.10 0.92 2.01", "S 6.34 9.15 2.01", "S 0.00 3.66 2.01", "S 3.17 3.66 2.01", "S 4.76 0.92 2.01", "S 1.59 0.92 2.00"]}, "run_times": ["r²SCAN+rVV10 relaxation of the starting surface in our DFT code, with other functionals' single points (48 atoms): 1,010 s on 16 vCPUs (AMD EPYC 9755).", "r²SCAN+rVV10 relaxations of a gas in our DFT code, with other functionals' single points, 4 runs (1 to 3 atoms): 29 to 671 s each on 8 vCPUs (AMD EPYC).", "relaxations with the treatment undone, on the learned potential PET-MAD-S (1.6): 25 s on 16 vCPUs (AMD EPYC 9755).", "r²SCAN+rVV10 relaxations of the surfaces that products leave behind, in our DFT code, with other functionals' single points, 3 runs (47 to 53 atoms): 1,300 to 3,028 s each on 16 vCPUs (AMD EPYC 9755, Intel Xeon, Intel Xeon 6975P-C).", "HSE06 single points in our DFT code, from r²SCAN+rVV10's states, 2 runs (47 to 53 atoms): 56 to 194 s each on one H100.", "basin hopping on the learned potential PET-MAD-S (1.6), 2 runs (56 atoms): 2,539 to 3,071 s each on 16 vCPUs (AMD EPYC 9755).", "r²SCAN+rVV10 relaxations of a coverage's candidates in our DFT code, with other functionals' single points, 2 runs (56 atoms): 2,484 to 6,545 s each on 16 vCPUs (AMD EPYC 9755).", "relaxations with a learned potential, and not DFT (56 atoms): 1 s on one shared H100."]}